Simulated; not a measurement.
{"series": "Core levels after adsorption of compounds of Zr on hydroxylated monoclinic HfO₂(-111), with 2.3 terminal OH and 2.3 bridging OH per nm²", "what_changes": "the ligands", "about": "These values are gathered from the members' own records, and the series may have further members that aren't given here. A pair of members is compared in the methods that have both. The methods disagree on it if two put it in opposite orders, each by more than any stated margin, and it's otherwise too close to tell if one is within that margin. Signs are counted likewise. A percentage is null where the mean size is within the margin. Agreement between methods doesn't show that they're right.", "quantities": [{"quantity": "Zr 3d5/2 binding energy from the clean face's vacuum level, in eV", "methods_and_checks": ["Plane-wave PAW DFT in VASP 6.6.1, as the difference of total energies with and without a core hole, corrected on a surface for the hole's periodic images. Each functional takes the same structure, which r²SCAN+rVV10 in our DFT code relaxed, mostly from a learned potential's proposal. Each element's binding energies are tied to one measured line, so the functionals' agreement on their size shows little, and it's their changes between members that test them. The runs have a frozen core, and on our test molecules r²SCAN's 2p shifts of Al, Si, P and S were on average 6 to 7% larger than all-electron PySCF's, by up to 0.6 eV, and some metals' were off by as large a share or more. A small shift whose initial- and final-state parts nearly cancel can be off by a larger one. A member with unlike atoms of an element gives the sort that its note names. Unless the quantity names an element, that atom can be of another element from one member to the next, as the one that binds comes first. Outside metals each face has its own zero, its vacuum level, so a change of binding energy between faces includes that of their potentials, and spectra wouldn't show it as it stands. Members can differ in their site and coverage, and their own records have the known errors."], "members": [{"member": "ZrCl4", "note": "3d5/2 of Zr in ZrCl4, bonded to 4 Cl, and to 2 O of the surface; its sort is unchecked against measurements", "r²SCAN": 187.38, "HSE06": 187.43, "PBEsol": 186.96}, {"member": "Zr(NMe2)4", "note": "3d5/2 of Zr in Zr(NMe2)4, bonded to 4 N, and to 2 O of the surface; its sort is unchecked against measurements", "r²SCAN": 186.05, "HSE06": 186.07, "PBEsol": 185.7}, {"member": "ZrCp(NMe2)3", "note": "3d5/2 of Zr in ZrCp(NMe2)3, bonded to 3 N and 5 C; its sort is unchecked against measurements", "r²SCAN": 186.18, "HSE06": 186.13, "PBEsol": 185.88}], "agreement": {"margin": 0.1, "all methods": {"on_each_member's_sign": {"agree": 3, "disagree": 0}, "on_each_pair's_order": {"agree": 2, "disagree": 0, "too_close_to_tell": 1}}, "HSE06 against r²SCAN": {"on_each_member's_sign": {"agree": 3, "disagree": 0}, "on_each_pair's_order": {"agree": 2, "disagree": 0, "too_close_to_tell": 1}, "mean_difference": 0.00667, "mean_absolute_difference_as_percent_of_the_mean_size": 0.0, "mean_absolute_difference_in_changes_between_members_as_percent_of_their_mean_size": 7.5}, "PBEsol against r²SCAN": {"on_each_member's_sign": {"agree": 3, "disagree": 0}, "on_each_pair's_order": {"agree": 3, "disagree": 0}, "mean_difference": -0.357, "mean_absolute_difference_as_percent_of_the_mean_size": 0.2, "mean_absolute_difference_in_changes_between_members_as_percent_of_their_mean_size": 9.0}}}, {"quantity": "shift of the named atom's line from the free molecule's, in eV", "methods_and_checks": ["Plane-wave PAW DFT in VASP 6.6.1, as the difference of total energies with and without a core hole, corrected on a surface for the hole's periodic images. Each functional takes the same structure, which r²SCAN+rVV10 in our DFT code relaxed, mostly from a learned potential's proposal. Each element's binding energies are tied to one measured line, so the functionals' agreement on their size shows little, and it's their changes between members that test them. The runs have a frozen core, and on our test molecules r²SCAN's 2p shifts of Al, Si, P and S were on average 6 to 7% larger than all-electron PySCF's, by up to 0.6 eV, and some metals' were off by as large a share or more. A small shift whose initial- and final-state parts nearly cancel can be off by a larger one. A member with unlike atoms of an element gives the sort that its note names. Unless the quantity names an element, that atom can be of another element from one member to the next, as the one that binds comes first. Outside metals each face has its own zero, its vacuum level, so a change of binding energy between faces includes that of their potentials, and spectra wouldn't show it as it stands. Members can differ in their site and coverage, and their own records have the known errors."], "members": [{"member": "ZrCl4", "note": "3d5/2 of Zr in ZrCl4, bonded to 4 Cl, and to 2 O of the surface; counted from free ZrCl4's Zr bonded to 4 Cl; its sort is unchecked against measurements", "r²SCAN": -1.97, "HSE06": -1.92, "PBEsol": -2.0}, {"member": "Zr(NMe2)4", "note": "3d5/2 of Zr in Zr(NMe2)4, bonded to 4 N, and to 2 O of the surface; counted from free Zr(NMe2)4's Zr bonded to 4 N; its sort is unchecked against measurements", "r²SCAN": 0.83, "HSE06": 0.85, "PBEsol": 0.77}, {"member": "ZrCp(NMe2)3", "note": "3d5/2 of Zr in ZrCp(NMe2)3, bonded to 3 N and 5 C; counted from free ZrCp(NMe2)3's Zr bonded to 3 N and 5 C; its sort is unchecked against measurements", "r²SCAN": 0.72, "HSE06": 0.73, "PBEsol": 0.69}], "agreement": {"margin": 0.1, "all methods": {"on_each_member's_sign": {"agree": 3, "disagree": 0}, "on_each_pair's_order": {"agree": 2, "disagree": 0, "too_close_to_tell": 1}}, "HSE06 against r²SCAN": {"on_each_member's_sign": {"agree": 3, "disagree": 0}, "on_each_pair's_order": {"agree": 3, "disagree": 0}, "mean_difference": 0.0267, "mean_absolute_difference_as_percent_of_the_mean_size": 2.3, "mean_absolute_difference_in_changes_between_members_as_percent_of_their_mean_size": 1.4}, "PBEsol against r²SCAN": {"on_each_member's_sign": {"agree": 3, "disagree": 0}, "on_each_pair's_order": {"agree": 2, "disagree": 0, "too_close_to_tell": 1}, "mean_difference": -0.04, "mean_absolute_difference_as_percent_of_the_mean_size": 3.4, "mean_absolute_difference_in_changes_between_members_as_percent_of_their_mean_size": 1.1}}}, {"quantity": "shift from the substrate's own line, of a surface atom that the species has changed, in eV", "methods_and_checks": ["Plane-wave PAW DFT in VASP 6.6.1, as the difference of total energies with and without a core hole, corrected on a surface for the hole's periodic images. Each functional takes the same structure, which r²SCAN+rVV10 in our DFT code relaxed, mostly from a learned potential's proposal. Each element's binding energies are tied to one measured line, so the functionals' agreement on their size shows little, and it's their changes between members that test them. The runs have a frozen core, and on our test molecules r²SCAN's 2p shifts of Al, Si, P and S were on average 6 to 7% larger than all-electron PySCF's, by up to 0.6 eV, and some metals' were off by as large a share or more. A small shift whose initial- and final-state parts nearly cancel can be off by a larger one. A member with unlike atoms of an element gives the sort that its note names. Unless the quantity names an element, that atom can be of another element from one member to the next, as the one that binds comes first. Outside metals each face has its own zero, its vacuum level, so a change of binding energy between faces includes that of their potentials, and spectra wouldn't show it as it stands. Members can differ in their site and coverage, and their own records have the known errors."], "members": [{"member": "ZrCl4", "note": "4f7/2 of surface Hf bonded to 6 O, and to Cl of the species; its sort is unchecked against measurements", "r²SCAN": 0.19, "HSE06": 0.21, "PBEsol": 0.18}, {"member": "Zr(NMe2)4", "note": "4f7/2 of surface Hf bonded to 6 O, and to N of the species; its sort is unchecked against measurements", "r²SCAN": -0.06, "HSE06": -0.04, "PBEsol": -0.07}, {"member": "ZrCp(NMe2)3", "note": "4f7/2 of surface Hf bonded to 6 O, and to N of the species; its sort is unchecked against measurements", "r²SCAN": 0.09, "HSE06": 0.12, "PBEsol": 0.07}], "agreement": {"margin": 0.1, "all methods": {"on_each_member's_sign": {"agree": 1, "disagree": 0, "too_close_to_tell": 2}, "on_each_pair's_order": {"agree": 2, "disagree": 0, "too_close_to_tell": 1}}, "HSE06 against r²SCAN": {"on_each_member's_sign": {"agree": 1, "disagree": 0, "too_close_to_tell": 2}, "on_each_pair's_order": {"agree": 2, "disagree": 0, "too_close_to_tell": 1}, "mean_difference": 0.0233, "mean_absolute_difference_as_percent_of_the_mean_size": 20.6, "mean_absolute_difference_in_changes_between_members_as_percent_of_their_mean_size": 4.0}, "PBEsol against r²SCAN": {"on_each_member's_sign": {"agree": 1, "disagree": 0, "too_close_to_tell": 2}, "on_each_pair's_order": {"agree": 2, "disagree": 0, "too_close_to_tell": 1}, "mean_difference": -0.0133, "mean_absolute_difference_as_percent_of_the_mean_size": 11.8, "mean_absolute_difference_in_changes_between_members_as_percent_of_their_mean_size": 4.0}}}, {"quantity": "N 1s binding energy from the clean face's vacuum level, in eV", "methods_and_checks": ["Plane-wave PAW DFT in VASP 6.6.1, as the difference of total energies with and without a core hole, corrected on a surface for the hole's periodic images. Each functional takes the same structure, which r²SCAN+rVV10 in our DFT code relaxed, mostly from a learned potential's proposal. Each element's binding energies are tied to one measured line, so the functionals' agreement on their size shows little, and it's their changes between members that test them. The runs have a frozen core, and on our test molecules r²SCAN's 2p shifts of Al, Si, P and S were on average 6 to 7% larger than all-electron PySCF's, by up to 0.6 eV, and some metals' were off by as large a share or more. A small shift whose initial- and final-state parts nearly cancel can be off by a larger one. A member with unlike atoms of an element gives the sort that its note names. Unless the quantity names an element, that atom can be of another element from one member to the next, as the one that binds comes first. Outside metals each face has its own zero, its vacuum level, so a change of binding energy between faces includes that of their potentials, and spectra wouldn't show it as it stands. Members can differ in their site and coverage, and their own records have the known errors."], "members": [{"member": "Zr(NMe2)4", "note": "1s of N in Zr(NMe2)4, bonded to 2 C and Zr, and to Hf of the surface; its sort is unchecked against measurements", "r²SCAN": 402.75, "HSE06": 402.84, "PBEsol": 402.93}, {"member": "ZrCp(NMe2)3", "note": "1s of N in ZrCp(NMe2)3, bonded to 2 C and Zr, and to Hf of the surface; its sort is unchecked against measurements", "r²SCAN": 403.09, "HSE06": 403.2, "PBEsol": 403.22}], "agreement": {"margin": 0.1, "all methods": {"on_each_member's_sign": {"agree": 2, "disagree": 0}, "on_each_pair's_order": {"agree": 1, "disagree": 0}}, "HSE06 against r²SCAN": {"on_each_member's_sign": {"agree": 2, "disagree": 0}, "on_each_pair's_order": {"agree": 1, "disagree": 0}, "mean_difference": 0.1, "mean_absolute_difference_as_percent_of_the_mean_size": 0.0, "mean_absolute_difference_in_changes_between_members_as_percent_of_their_mean_size": 5.9}, "PBEsol against r²SCAN": {"on_each_member's_sign": {"agree": 2, "disagree": 0}, "on_each_pair's_order": {"agree": 1, "disagree": 0}, "mean_difference": 0.155, "mean_absolute_difference_as_percent_of_the_mean_size": 0.0, "mean_absolute_difference_in_changes_between_members_as_percent_of_their_mean_size": 14.7}}}, {"quantity": "C 1s binding energy from the clean face's vacuum level, in eV", "methods_and_checks": ["Plane-wave PAW DFT in VASP 6.6.1, as the difference of total energies with and without a core hole, corrected on a surface for the hole's periodic images. Each functional takes the same structure, which r²SCAN+rVV10 in our DFT code relaxed, mostly from a learned potential's proposal. Each element's binding energies are tied to one measured line, so the functionals' agreement on their size shows little, and it's their changes between members that test them. The runs have a frozen core, and on our test molecules r²SCAN's 2p shifts of Al, Si, P and S were on average 6 to 7% larger than all-electron PySCF's, by up to 0.6 eV, and some metals' were off by as large a share or more. A small shift whose initial- and final-state parts nearly cancel can be off by a larger one. A member with unlike atoms of an element gives the sort that its note names. Unless the quantity names an element, that atom can be of another element from one member to the next, as the one that binds comes first. Outside metals each face has its own zero, its vacuum level, so a change of binding energy between faces includes that of their potentials, and spectra wouldn't show it as it stands. Members can differ in their site and coverage, and their own records have the known errors."], "members": [{"member": "Zr(NMe2)4", "note": "1s of C in Zr(NMe2)4, bonded to 3 H and N; its sort is unchecked against measurements", "r²SCAN": 290.08, "HSE06": 290.12, "PBEsol": 290.04}, {"member": "ZrCp(NMe2)3", "note": "1s of C in ZrCp(NMe2)3, bonded to 3 H and N; its sort is unchecked against measurements", "r²SCAN": 290.87, "HSE06": 290.89, "PBEsol": 290.82}], "agreement": {"margin": 0.1, "all methods": {"on_each_member's_sign": {"agree": 2, "disagree": 0}, "on_each_pair's_order": {"agree": 1, "disagree": 0}}, "HSE06 against r²SCAN": {"on_each_member's_sign": {"agree": 2, "disagree": 0}, "on_each_pair's_order": {"agree": 1, "disagree": 0}, "mean_difference": 0.03, "mean_absolute_difference_as_percent_of_the_mean_size": 0.0, "mean_absolute_difference_in_changes_between_members_as_percent_of_their_mean_size": 2.5}, "PBEsol against r²SCAN": {"on_each_member's_sign": {"agree": 2, "disagree": 0}, "on_each_pair's_order": {"agree": 1, "disagree": 0}, "mean_difference": -0.045, "mean_absolute_difference_as_percent_of_the_mean_size": 0.0, "mean_absolute_difference_in_changes_between_members_as_percent_of_their_mean_size": 1.3}}}]}